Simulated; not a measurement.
{"material": "amorphous Mg₀.₉Hf₀.₁O₀.₈N₀.₂ on 4H-SiC", "family": "amorphous insulators on GaN and silicon carbide", "design": {"channel": "4H-SiC", "host": "Mg", "guest": "Hf", "share": 0.1, "nitrogen": 0.2}, "what": "one cell of amorphous Mg₀.₉Hf₀.₁O₀.₈N₀.₂", "formula": "Hf6Mg54N12O48", "method": "Quenched from the melt with the learned potential PET-MAD, which also gave the vibrations, and relaxed with its cell in r²SCAN (our DFT code). The gap with vibrations is from one snapshot, so its difference from the gap at rest is noisy. A gap is at Γ. It passes over one filled level for every 20 anions, and up to as many empty ones that are spread over fewer than ten atoms. The optical permittivity is from r²SCAN in VASP.", "check_against_measurements": {"summary": "Barriers for holes were compared with 18 photoemission values from three groups, mostly of simple oxides on GaN. A change of insulator within one group's values was 0.63 eV off, against 1.03 eV for predicting no change, but among the metal oxides alone it was hardly better than predicting no change. Barriers for electrons failed the same check (1.6 eV off, no better than no change), and oxynitrides, the interface's own dipole and the other properties are unchecked.", "properties": {"barrier for holes": {"bar": "missed, with an error in a change of 0.63 eV, where 0.5 was allowed and predicting no change gives 1.03", "least_change_taken_as_resolved": "0.65 eV"}}, "failed": {"barrier for electrons": "an error in a change of 1.63 eV, against a bar of 0.50 and 1.60 for predicting no change"}}, "known_limit": "Against 12 measured cases on GaN and SiC, ten of this method's conduction edges were within about 0.8 eV, as often high as low. MgO's was about 3 eV too low, and that of an oxide of Al and Ti 1.5 eV too high. So a change in the barrier for electrons between insulators was no better than predicting none.", "caveats": ["By our own rule, a cell is partly crystallised if its cations' strongest Bragg peak is over half a perfect crystal's. Glassy ones have 0.15 to 0.4 of it, and some lie between.", "The hybrid's gaps of these glasses can miss those of real films by about 2 eV either way. Silica's is 9.9 eV against a measured 8.9 (Afanas'ev and Stesmans, 2000), and MgO's barriers on GaN are 2.3 eV for holes and 0.1 for electrons, against a measured 1.2 and 2.8 (Supardan and colleagues, 2019)."], "quench_ps": 14.1, "partly_crystallised": false, "density_g_cm3": 3.755, "optical_permittivity_zz": 3.439, "gap_ev": {"r2scan": 2.781, "hse06": 3.493, "dielectric_dependent_pbe0": 4.535, "dielectric_dependent_pbe0_with_vibrations": 4.335}, "cations": {"Hf": {"anions_around": 5.0, "median_bond_angstrom": 2.088}, "Mg": {"anions_around": 4.426, "median_bond_angstrom": 2.034}}, "largest_force_left_ev_angstrom": 0.055, "structure_from_learned_potential": {"lattice_angstrom": [[11.402, 0.0, 0.0], [0.0, 11.402, 0.0], [0.0, 0.0, 11.402]], "sites_fractional": [["O", 0.3318, 0.725, 0.0684], ["Mg", 0.826, 0.8564, 0.7718], ["O", 0.1872, 0.4984, 0.8461], ["O", 0.6644, 0.4707, 0.8405], ["Mg", 0.3778, 0.9547, 0.8005], ["O", 0.7794, 0.5484, 0.5952], ["Mg", 0.918, 0.5723, 0.6888], ["Mg", 0.36, 0.8932, 0.0331], ["O", 0.8233, 0.5742, 0.3248], ["Hf", 0.0621, 0.3664, 0.7984], ["Mg", 0.2052, 0.391, 0.5503], ["O", 0.0065, 0.9643, 0.7435], ["N", 0.9158, 0.8087, 0.3628], ["Mg", 0.9475, 0.9964, 0.415], ["O", 0.7737, 0.0389, 0.3542], ["O", 0.2134, 0.4903, 0.1538], ["O", 0.2269, 0.1589, 0.2811], ["O", 0.8259, 0.1702, 0.0713], ["Mg", 0.5659, 0.0421, 0.3533], ["Mg", 0.4415, 0.4819, 0.5522], ["O", 0.0518, 0.0545, 0.993], ["O", 0.5409, 0.5865, 0.2861], ["O", 0.765, 0.0276, 0.8128], ["O", 0.4002, 0.8698, 0.656], ["O", 0.1115, 0.6215, 0.3307], ["Mg", 0.288, 0.3061, 0.3588], ["Mg", 0.5929, 0.43, 0.9972], ["Mg", 0.4882, 0.0081, 0.5921], ["Mg", 0.258, 0.0863, 0.4367], ["Hf", 0.0695, 0.0875, 0.6429], ["Mg", 0.1649, 0.1696, 0.9399], ["Mg", 0.0571, 0.825, 0.6501], ["O", 0.1576, 0.7315, 0.5475], ["Hf", 0.8289, 0.6914, 0.4698], ["Mg", 0.717, 0.4054, 0.5339], ["Mg", 0.6823, 0.5963, 0.181], ["N", 0.0681, 0.6703, 0.0691], ["Mg", 0.7585, 0.5974, 0.9353], ["O", 0.0998, 0.3287, 0.9833], ["Mg", 0.8082, 0.3858, 0.8083], ["O", 0.5219, 0.9184, 0.9601], ["N", 0.0497, 0.4494, 0.6353], ["O", 0.3043, 0.5625, 0.6329], ["Mg", 0.0785, 0.9145, 0.8947], ["O", 0.8184, 0.325, 0.4247], ["Mg", 0.0884, 0.7908, 0.3948], ["O", 0.9028, 0.7447, 0.635], ["Mg", 0.5893, 0.3213, 0.7748], ["N", 0.1594, 0.2161, 0.7497], ["Mg", 0.8197, 0.1587, 0.7108], ["Mg", 0.5843, 0.9549, 0.1275], ["Mg", 0.5336, 0.7041, 0.4178], ["O", 0.2538, 0.9028, 0.9024], ["Mg", 0.8499, 0.0574, 0.1974], ["N", 0.9237, 0.5147, 0.8639], ["Mg", 0.9454, 0.2894, 0.0475], ["Mg", 0.0979, 0.4584, 0.285], ["O", 0.6855, 0.7747, 0.4532], ["Mg", 0.8228, 0.4048, 0.2744], ["O", 0.5979, 0.6158, 0.0263], ["O", 0.3984, 0.3201, 0.2276], ["O", 0.7243, 0.2974, 0.6735], ["Mg", 0.9907, 0.6805, 0.9106], ["Mg", 0.1518, 0.6045, 0.6847], ["O", 0.7063, 0.7284, 0.8187], ["N", 0.6665, 0.3952, 0.1705], ["O", 0.6027, 0.2358, 0.9346], ["Mg", 0.2533, 0.7279, 0.8953], ["Mg", 0.4984, 0.2496, 0.5503], ["O", 0.1858, 0.8396, 0.2601], ["Mg", 0.431, 0.2333, 0.9171], ["Mg", 0.0605, 0.2197, 0.2863], ["Mg", 0.6026, 0.0611, 0.8633], ["N", 0.1358, 0.9778, 0.5175], ["O", 0.9122, 0.2502, 0.8405], ["O", 0.3192, 0.2291, 0.5178], ["O", 0.9766, 0.359, 0.2038], ["Mg", 0.2993, 0.3576, 0.0842], ["O", 0.0061, 0.0632, 0.2646], ["O", 0.365, 0.7448, 0.4159], ["Hf", 0.1977, 0.68, 0.178], ["Mg", 0.4146, 0.7016, 0.6685], ["O", 0.1114, 0.732, 0.7946], ["Mg", 0.9347, 0.6709, 0.223], ["Mg", 0.5612, 0.7501, 0.9076], ["O", 0.3172, 0.4608, 0.4279], ["N", 0.4374, 0.3622, 0.6954], ["Mg", 0.4298, 0.595, 0.024], ["Mg", 0.3817, 0.8753, 0.3006], ["O", 0.3417, 0.9798, 0.1689], ["N", 0.9231, 0.1435, 0.5624], ["O", 0.5623, 0.3809, 0.459], ["O", 0.1095, 0.3342, 0.4079], ["N", 0.4152, 0.6569, 0.8425], ["O", 0.3985, 0.9908, 0.4366], ["O", 0.7538, 0.9279, 0.1396], ["O", 0.5582, 0.8778, 0.2801], ["Mg", 0.3814, 0.1443, 0.1766], ["Hf", 0.5322, 0.4157, 0.2882], ["Hf", 0.3622, 0.4854, 0.8088], ["Mg", 0.1021, 0.4986, 0.0147], ["N", 0.4586, 0.1069, 0.758], ["Mg", 0.8894, 0.0821, 0.9307], ["O", 0.5361, 0.6214, 0.5811], ["O", 0.5582, 0.1164, 0.1903], ["N", 0.4166, 0.422, 0.9676], ["O", 0.3107, 0.1921, 0.0248], ["O", 0.8166, 0.6617, 0.0935], ["Mg", 0.7365, 0.8734, 0.3146], ["Mg", 0.664, 0.2223, 0.1028], ["O", 0.9211, 0.8376, 0.9146], ["Mg", 0.327, 0.2129, 0.6933], ["Mg", 0.161, 0.0039, 0.199], ["Mg", 0.2552, 0.6198, 0.4532], ["Mg", 0.2878, 0.8636, 0.5249], ["Mg", 0.7633, 0.1641, 0.4672], ["Mg", 0.9672, 0.3247, 0.5155], ["Mg", 0.6544, 0.6045, 0.7039], ["Mg", 0.8298, 0.8196, 0.0476], ["O", 0.5968, 0.118, 0.5074]]}, "structure_after_r2scan": {"lattice_angstrom": [[11.488, -0.154, -0.19], [-0.154, 11.36, -0.192], [-0.19, -0.192, 11.256]], "sites_fractional": [["O", 0.3643, 0.7359, 0.1206], ["Mg", 0.8226, 0.8528, 0.778], ["O", 0.1922, 0.501, 0.8433], ["O", 0.6668, 0.4695, 0.8377], ["Mg", 0.3847, 0.9525, 0.805], ["O", 0.7758, 0.5491, 0.5984], ["Mg", 0.9201, 0.5763, 0.6905], ["Mg", 0.3666, 0.8851, 0.0335], ["O", 0.811, 0.5667, 0.337], ["Hf", 0.0651, 0.3667, 0.795], ["Mg", 0.2011, 0.3877, 0.5495], ["O", 0.0168, 0.9678, 0.7522], ["N", 0.9055, 0.8066, 0.3683], ["Mg", 0.9384, 0.9979, 0.4177], ["O", 0.764, 0.0385, 0.361], ["O", 0.2116, 0.4953, 0.1554], ["O", 0.2175, 0.1588, 0.2703], ["O", 0.8269, 0.1617, 0.0682], ["Mg", 0.5641, 0.0442, 0.3495], ["Mg", 0.4348, 0.4848, 0.5504], ["O", 0.066, 0.0503, 0.0077], ["O", 0.539, 0.5834, 0.2757], ["O", 0.7672, 0.0224, 0.8146], ["O", 0.4017, 0.8694, 0.6534], ["O", 0.0947, 0.6238, 0.3172], ["Mg", 0.2824, 0.3035, 0.3541], ["Mg", 0.5974, 0.4321, 0.9934], ["Mg", 0.4813, 0.0127, 0.5901], ["Mg", 0.249, 0.0789, 0.4241], ["Hf", 0.0708, 0.0855, 0.6431], ["Mg", 0.1649, 0.1712, 0.9372], ["Mg", 0.0557, 0.8266, 0.6467], ["O", 0.1535, 0.7304, 0.5422], ["Hf", 0.8146, 0.6952, 0.4788], ["Mg", 0.7174, 0.402, 0.5308], ["Mg", 0.6938, 0.5918, 0.1862], ["N", 0.1183, 0.6897, 0.031], ["Mg", 0.7657, 0.6005, 0.9391], ["O", 0.1058, 0.3325, 0.9828], ["Mg", 0.8103, 0.3905, 0.8057], ["O", 0.524, 0.9217, 0.9552], ["N", 0.0457, 0.4496, 0.6325], ["O", 0.3032, 0.5663, 0.6343], ["Mg", 0.0906, 0.9092, 0.901], ["O", 0.8148, 0.3171, 0.4232], ["Mg", 0.083, 0.8046, 0.3951], ["O", 0.8952, 0.7523, 0.6402], ["Mg", 0.5907, 0.3128, 0.7666], ["N", 0.1626, 0.2206, 0.747], ["Mg", 0.8285, 0.1567, 0.7233], ["Mg", 0.5906, 0.9566, 0.1229], ["Mg", 0.5227, 0.7014, 0.4145], ["O", 0.2607, 0.8927, 0.8993], ["Mg", 0.8355, 0.0642, 0.2069], ["N", 0.9261, 0.5211, 0.8666], ["Mg", 0.9448, 0.2863, 0.0328], ["Mg", 0.1004, 0.455, 0.2814], ["O", 0.675, 0.7767, 0.4533], ["Mg", 0.8234, 0.3971, 0.2743], ["O", 0.6132, 0.6204, 0.0306], ["O", 0.3951, 0.3181, 0.2275], ["O", 0.7284, 0.2904, 0.6696], ["Mg", 0.9918, 0.688, 0.9083], ["Mg", 0.1504, 0.6042, 0.6766], ["O", 0.7086, 0.7257, 0.8215], ["N", 0.6703, 0.3947, 0.1668], ["O", 0.6069, 0.2395, 0.9309], ["Mg", 0.2389, 0.7164, 0.8945], ["Mg", 0.4887, 0.2539, 0.5382], ["O", 0.1723, 0.847, 0.2569], ["Mg", 0.4354, 0.2353, 0.9169], ["Mg", 0.0541, 0.216, 0.276], ["Mg", 0.6068, 0.0637, 0.8608], ["N", 0.1306, 0.9727, 0.5151], ["O", 0.9166, 0.2616, 0.8438], ["O", 0.3134, 0.2264, 0.5119], ["O", 0.9722, 0.3564, 0.1981], ["Mg", 0.2948, 0.3614, 0.0803], ["O", 0.9945, 0.058, 0.2657], ["O", 0.3555, 0.7399, 0.4008], ["Hf", 0.2066, 0.6873, 0.1802], ["Mg", 0.415, 0.7041, 0.6775], ["O", 0.1002, 0.7297, 0.7831], ["Mg", 0.9326, 0.6573, 0.2569], ["Mg", 0.5701, 0.751, 0.9139], ["O", 0.3031, 0.4609, 0.4261], ["N", 0.4391, 0.3677, 0.6927], ["Mg", 0.444, 0.6036, 0.0495], ["Mg", 0.3811, 0.8713, 0.286], ["O", 0.335, 0.9828, 0.1632], ["N", 0.9221, 0.1392, 0.568], ["O", 0.5589, 0.385, 0.454], ["O", 0.1025, 0.3294, 0.405], ["N", 0.4142, 0.664, 0.8566], ["O", 0.3897, 0.9876, 0.4325], ["O", 0.7562, 0.9224, 0.1383], ["O", 0.556, 0.883, 0.2735], ["Mg", 0.3794, 0.1449, 0.1689], ["Hf", 0.5356, 0.4128, 0.2794], ["Hf", 0.3666, 0.4894, 0.8154], ["Mg", 0.1077, 0.5075, 0.007], ["N", 0.4581, 0.1101, 0.7581], ["Mg", 0.8919, 0.0408, 0.9504], ["O", 0.5311, 0.6261, 0.5831], ["O", 0.5617, 0.1204, 0.1851], ["N", 0.4209, 0.4279, 0.9751], ["O", 0.3135, 0.1953, 0.0167], ["O", 0.8414, 0.6536, 0.1054], ["Mg", 0.7279, 0.8722, 0.3167], ["Mg", 0.6685, 0.2234, 0.0965], ["O", 0.9217, 0.8496, 0.9308], ["Mg", 0.3289, 0.2144, 0.6907], ["Mg", 0.1516, 0.0061, 0.1785], ["Mg", 0.2476, 0.6196, 0.4509], ["Mg", 0.2889, 0.8612, 0.5178], ["Mg", 0.7574, 0.1626, 0.4821], ["Mg", 0.9651, 0.3187, 0.5125], ["Mg", 0.6523, 0.5998, 0.7058], ["Mg", 0.8627, 0.8167, 0.0824], ["O", 0.588, 0.1229, 0.5067]]}, "run_times": ["r²SCAN and HSE06 on the channel's crystal in our DFT code (8 atoms): 8 s on 16 vCPUs (Intel Xeon).", "melt, quench and vibrations of the glass with PET-MAD, 6 runs (120 atoms): 2,553 to 2,825 s each on 4 vCPUs (AMD EPYC).", "r²SCAN relaxation of the glass in our DFT code, 6 runs (120 atoms): 159 to 443 s each on 16 vCPUs (AMD EPYC, Intel Xeon).", "levels of the glass in our DFT code, once with HSE06 and twice with dielectric-dependent PBE0, 6 runs (120 atoms): 344 to 955 s each on 16 vCPUs (AMD EPYC, Intel Xeon).", "melt and quench of the insulator on the channel with PET-MAD, 10 runs (299 atoms): 1,474 to 18,389 s each on 16 vCPUs (AMD EPYC).", "r²SCAN relaxation of the stack in our DFT code, 10 runs (395 atoms): 180 to 540 s each on 16 vCPUs (AMD EPYC, Intel Xeon)."]}